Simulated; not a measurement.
{"formula": "Ag2In2GeSe6", "space_group": "Cc", "property": "electric field gradients and quadrupole couplings", "method": {"name": "r²SCAN+rVV10", "program": "dft", "known_error": "In our tests on 74 crystals, 83 quadrupole couplings of various elements lay typically 10% from the measured ones, and within 25% four times in five, though small ones can be far off."}, "notes": ["The gradients are for atoms at rest. Vzz is the tensor's principal value of largest size. A coupling is the size of eQVzz/h, for the isotope's tabulated quadrupole moment Q (Stone, IAEA, INDC(NDS)-0833, 2021). A site's number counts its element's sites in the structure's order.", "Spin–orbit coupling is left out, which can move the gradients at and beside In. In our tests it moved some heavy elements' by next to nothing, and Bi's in Bi₂Se₃ by over half.", "The remaining notes are on the crystal's structure and ground state.", "r²SCAN+rVV10 puts Cu's and Ag's filled d levels too high, so such a compound's gap is typically 0.6 to 1.1 eV too narrow, and can close."], "caution": "Some of these results are doubtful; see the notes after them.", "structure": {"cell": {"a": 12.758, "b": 7.512, "c": 12.707, "beta": 109.69}, "sites": [["Ag", "4a", 0, 0.0906, 0], ["Ag", "4a", 0.2044, 0.2883, 0.6659], ["In", "4a", 0.0231, 0.4051, 0.3102], ["In", "4a", 0.3406, 0.0632, 0.0084], ["Ge", "4a", 0.2747, 0.2364, 0.2502], ["Se", "4a", 0.0135, 0.2612, 0.4942], ["Se", "4a", 0.1953, 0.0082, 0.8072], ["Se", "4a", 0.1967, 0.2666, 0.0567], ["Se", "4a", 0.2305, 0.4863, 0.3374], ["Se", "4a", 0.3941, 0.2347, 0.6217], ["Se", "4a", 0.4674, 0.2455, 0.2949]], "relaxed_in": "r²SCAN+rVV10", "starting_structure": "a measured one from the Crystallography Open Database"}, "values": {"sites": {"Ag1": {"Vzz_1e21_V_per_m2": -4.08, "asymmetry": 0.9}, "Ag2": {"Vzz_1e21_V_per_m2": 3.63, "asymmetry": 0.43}, "In1": {"Vzz_1e21_V_per_m2": 5.8, "asymmetry": 0.21, "Vzz_axis": "at 88° to its shortest bond (to Se)", "isotope": "115In", "quadrupole_coupling_size_MHz": 108, "highest_NQR_line_MHz": 18.0}, "In2": {"Vzz_1e21_V_per_m2": 4.81, "asymmetry": 0.57, "Vzz_axis": "at 58° to its shortest bond (to Se)", "isotope": "115In", "quadrupole_coupling_size_MHz": 89.9, "highest_NQR_line_MHz": 14.6}, "Ge": {"Vzz_1e21_V_per_m2": -1.08, "asymmetry": 0.85, "isotope": "73Ge", "quadrupole_coupling_size_MHz": 5.13, "highest_NQR_line_MHz": 0.802}, "Se1": {"Vzz_1e21_V_per_m2": -20.1, "asymmetry": 0.15}, "Se2": {"Vzz_1e21_V_per_m2": -26.1, "asymmetry": 0.8}, "Se3": {"Vzz_1e21_V_per_m2": -25.6, "asymmetry": 0.72}, "Se4": {"Vzz_1e21_V_per_m2": -23.4, "asymmetry": 0.8}, "Se5": {"Vzz_1e21_V_per_m2": -14.2, "asymmetry": 0.68}, "Se6": {"Vzz_1e21_V_per_m2": -24.8, "asymmetry": 0.98}}}, "ground_state": {"method": "r²SCAN+rVV10", "program": "dft", "energy_above_hull_meV_per_atom": 7, "magnetic_order": "none"}, "notes_on_the_results": {"notes": ["By Löwdin's projections, In1's p orbital along the axis of Vzz holds 0.49 electrons, and the two across it 0.53 each on average; In2's p orbital along the axis of Vzz holds 0.49 electrons, and the two across it 0.54 each on average. These counts move charge from anions to cations, so they compare only between sites with like neighbours, and to about 0.03 electron. In our tests an imbalance of under 0.2 electron followed the gradient poorly.", "Where the asymmetry is near 1, Vzz's sign and axis say little."]}, "run_times": {"this_property": ["r²SCAN+rVV10 single point with electric field gradients (22 atoms, 75 k-points): 27 s on 16 vCPUs (AMD EPYC).", "r²SCAN+rVV10 single point (22 atoms, 75 k-points): 47 s on 16 vCPUs (AMD EPYC).", "Together these used 20 vCPU-minutes."]}}